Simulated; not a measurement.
{"formula": "Ag2BeGeSe4", "space_group": "I-4", "property": "point defect", "of": {"defect": "Ge vacancy"}, "method": {"name": "HSE06 supercell at one k-point, with the atoms held where r²SCAN left them after a search in PBEsol, and corrected for its size", "program": "VASP 6.6.1, with our DFT code for the band gap and the permittivities, our DFT code for the step to the valence-band top, and pydefect 0.10.1 for the correction", "known_error": "This sort of defect wasn't checked systematically, but donors' levels deeper than 0.1 eV were 0.3 eV from measured ones on average, and anion vacancies' 0.5 eV. Any check of this hybrid's levels against measurement, here or in the notes, used r²SCAN's step from the supercell's highest filled level to the valence-band top. None was repeated with the hybrid's own step, which is used here. That step is calculated in our DFT code, and is taken to be the same in VASP."}, "notes": ["Charges from +2 to −4 were calculated, in a supercell of 48 atoms whose images lie 10.7 Å apart. There, at one mean-value k-point, away from Γ, VASP relaxed 47 defect structures with PBEsol, and then, with r²SCAN, the best at each charge that the defect held. A relaxation stops, often at its first step in the second functional, once it is predicted to gain under 4 meV more in the first or 8 meV in the second, and that gain is counted. One that runs out of steps may have up to 50 meV left. The size correction (after Kumagai and Oba) uses a static permittivity of 10.4 to 10.8 by axis.", "The remaining notes are on the crystal's structure and ground state.", "r²SCAN puts Cu's and Ag's filled d levels too high, so such a compound's gap is typically 0.6 to 1.1 eV too narrow, and can close."], "caution": "Some of these results are doubtful; see the notes after them.", "structure": {"cell": {"a": 5.937, "c": 10.444}, "sites": [["Ag", "2a", 0, 0, 0], ["Ag", "2c", 0, 0.5, 0.25], ["Be", "2b", 0, 0, 0.5], ["Ge", "2d", 0, 0.5, 0.75], ["Se", "8g", 0.2022, 0.2414, 0.6183]], "relaxed_in": "r²SCAN", "starting_structure": "a calculated one from the Alexandria database"}, "values": {"host_band_gap_eV": 1.69, "stable_charges": null, "transition_levels": [{"charges": "+2/0", "above_valence_band_eV": 0.51, "below_conduction_band_eV": 1.19}, {"charges": "0/-2", "above_valence_band_eV": null, "below_conduction_band_eV": null}, {"charges": "-2/-3", "above_valence_band_eV": null, "below_conduction_band_eV": null}]}, "ground_state": {"method": "r²SCAN", "program": "our DFT code", "energy_above_hull_meV_per_atom": 8, "magnetic_order": "none"}, "notes_on_the_results": {"notes": ["VASP then ran HSE06 on eight of the defect's structures and on the perfect cell, with the atoms held. Those are the states that were stable in r²SCAN or might become so, and the hybrid hasn't tested any other charge. The valence-band top is the perfect cell's highest level, moved by HSE06's own step from its k-point to the true top, and the gap of 1.7 eV is HSE06's by our DFT code. The step from the perfect cell's highest filled level to the valence-band top is 0.22 eV, by two HSE06 runs in our DFT code on r²SCAN's structures: the perfect supercell at its one k-point, and the crystal's own cell on a k-mesh. Having only one k-point shifts that level, usually downwards through the exact exchange, and counting the step from it cancels that error.", "A hybrid can put a charge's structures and spins in another order than r²SCAN does, and tends to favour bonds between anions. So any other one that r²SCAN had relaxed was to be repeated too, if by r²SCAN's differences of energy it would come within 0.2 eV of being stable in HSE06, or within 0.8 eV where it has more such bonds than r²SCAN's choice. That added six runs, at a charge of +1, 0, −1 and −2. For the charge of −2, a state with one more such bond and no unpaired electron lies 0.16 eV below the first one that HSE06 ran, and takes its place. r²SCAN had put it 0.12 eV above its own choice.", "The level (+2/0) lies 0.51 eV above the valence-band top and 1.19 eV below the conduction-band bottom. It takes more than one electron at once, but there the charge +1 lies 0.01 eV higher, so near that a negative U isn't shown.", "At a charge of −3, with one unpaired electron and 53% of the atoms' spin on two Se, its 4 nearest Se (at first 2.39 Å away) move about 0.1 Å inwards. At a charge of −2, one Se atom nearby moves 1.2 Å towards the site, and then has 1 Se at 2.43 Å and 2 Ag at 2.55 Å. At a charge of 0, one Se atom nearby moves 1.8 Å towards the site, and then has 2 Se at 2.43 Å and 1 Ag at 2.66 Å. At a charge of +2, one Se atom nearby moves 2.4 Å, into the empty site, and then has 3 Se at 2.42 to 2.46 Å.", "At a charge of −2 at least one starting structure didn't settle, or rearranged the whole cell, and is left out. At a charge of −2 or above, the vacancy's holes can bond the anions around it in many ways. So further starting structures brought those anions together, or moved one towards the empty site. The most promising new structures, if any, were also relaxed in r²SCAN, and count where it finds them clearly lower. A still lower one isn't ruled out.", "At a charge of +2 it has in effect become Se on Ge's site beside a vacancy of Se. No barrier to that change was calculated, so a plain vacancy may persist, with other levels. Only the nearest neighbours are listed, so longer bonds may be left out.", "The closed shell at a charge of −4 didn't come out stable, but may be, since in r²SCAN the size correction and the valence-band top's move to HSE06's come to over two thirds of its level's height.", "The study in r²SCAN has these doubts, which the hybrid hasn't tested. With the Fermi level at the conduction-band bottom, Be on Ge's site and a distant vacancy of Be together cost 2.9 eV less, so there this vacancy may turn into such a pair.", "Separate calculations, on this crystal or similar ones, suggest that, at a charge of −1, −2, −3 or −4, the vacancy may have a lower structure than this search found, in which an atom of another element has left its own site for the empty one. So the values that this is estimated to change most aren't given, and others may be off by some tenths of an eV. The other values and notes are for the structures that were found, which may persist behind a barrier that wasn't calculated."]}, "run_times": {"this_property": ["Our DFT code, r²SCAN single point (8 atoms, 4×4×4 k-mesh): 5 s on 4 vCPUs (AMD EPYC 9R45).", "Our DFT code, HSE06 single point with band energies (8 atoms, 75 k-points, bands at 3 k-points): 54 s on 16 vCPUs (AMD EPYC).", "Our DFT code, r²SCAN single point with band energies (8 atoms, 5×5×5 k-mesh, bands at 4 k-points): 14 s on 4 vCPUs (AMD EPYC).", "Our DFT code, r²SCAN DFPT Γ-point phonons, permittivity and Born charges with their ground state (8 atoms, 128 k-points, 432-point k-mesh for the density and further k-points of its own for the field's response): 1.7 min on 16 vCPUs (Intel Xeon).", "pydefect, finite-size charge corrections, 63 runs: 2 to 4 s each on 4 vCPUs, summing to 2.4 min.", "Our DFT code, HSE06 single point of the perfect supercell for the step to the valence-band top (48 atoms, 1 k-point): 12 s on 16 vCPUs (Intel Xeon).", "Our DFT code, HSE06 single point with band edges for the step to the valence-band top (8 atoms, 125 k-points): 14 s on 16 vCPUs (Intel Xeon).", "Its runs, timed or not, include those on the perfect crystal, and the semilocal search for the defect's structures."]}}